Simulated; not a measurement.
{"formula": "Rb3V2Cl2F5", "space_group": "I4/mmm", "property": "band gap", "method": {"name": "HSE06, without phonons or spin–orbit coupling", "program": "dft", "known_error": "In our tests on 44 magnetic insulators of 3d metals, HSE06 missed the measured gap, mostly an edge of absorption, by 0.7 eV on average, and was usually too wide."}, "notes": ["Whether the gap is direct is judged in the zone of the magnetic cell, which is twice as large as the crystal's primitive cell and folds its bands.", "Excitations within a partly filled d shell can absorb light far below this gap.", "The remaining notes are on the crystal's structure and ground state.", "r²SCAN+U can choose the wrong magnetic order, or give one to a crystal that really has none."], "values": {"band_gap_eV": 4.5, "gap_type": "direct", "least_direct_gap_eV": 4.5, "sizes_of_the_largest_moments_within_atomic_spheres_μB": {"V": 2.26}}, "structure": {"cell": {"a": 4.317, "c": 24.092}, "sites": [["Rb", "2a", 0, 0, 0], ["Rb", "4e", 0, 0, 0.1689], ["V", "4e", 0, 0, 0.4141], ["Cl", "4e", 0, 0, 0.3097], ["F", "2b", 0, 0, 0.5], ["F", "8g", 0, 0.5, 0.0837]], "relaxed_in": "r²SCAN+U (U = 1 eV on V)", "starting_structure": "a calculated one from the Alexandria database"}, "ground_state": {"method": "r²SCAN+U", "program": "dft", "energy_above_hull_meV_per_atom": 28, "band_gap_eV": 3.58, "magnetic_order": "antiferromagnetic"}, "run_times": {"this_property": ["HSE06 single point with band energies (24 atoms, 15 k-points, bands at 6 k-points, spin-polarised): 19 s on 16 vCPUs (AMD EPYC)."]}}